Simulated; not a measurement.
{"formula": "GeBr2F10", "space_group": "P2_1/c", "property": "band gap under pressure", "method": {"name": "r²SCAN+rVV10, from cells of slightly less and more volume with the shape and atoms relaxed, at 0 K", "program": "dft", "known_error": "In our tests of r²SCAN on nine mostly stiff crystals without moments, the gap's dE/d ln V was on average 1.0 eV from the measured one and its dE/dP 7 meV per GPa, though a soft crystal's error per GPa can be many times that."}, "notes": ["Its molecules, chains or layers are only weakly bound to one another, so the modulus, and any slope per GPa, is rough.", "The remaining notes are on the crystal's structure and ground state.", "The gap of a halide in r²SCAN+rVV10 is typically 25 to 35% too narrow, by our tests."], "caution": "Some of these results are doubtful; see the notes after them.", "structure": {"cell": {"a": 5.045, "b": 12.551, "c": 6.46, "beta": 115.41}, "sites": [["Ge", "2a", 0, 0, 0], ["Br", "4e", 0.317, 0.1374, 0.6628], ["F", "4e", 0.0104, 0.1823, 0.4226], ["F", "4e", -0.0093, 0.0403, 0.7229], ["F", "4e", 0.2873, 0.5979, 0.5358], ["F", "4e", 0.2692, 0.0951, 0.1425], ["F", "4e", 0.4469, 0.7141, 0.9101]], "relaxed_in": "r²SCAN+rVV10", "starting_structure": "a calculated one from the Materials Project"}, "values": {"gap_slope_with_pressure_meV_per_GPa": -11.9, "gap_slope_with_log_volume_eV": 0.24, "least_direct_gap_slope_with_log_volume_eV": 0.18, "hydrostatic_bulk_modulus_GPa": 20.4}, "ground_state": {"method": "r²SCAN+rVV10", "program": "dft", "energy_above_hull_meV_per_atom": 0, "band_gap_eV": 3.56, "magnetic_order": "none"}, "notes_on_the_results": {"notes": ["With 2% less and more volume (steps of 0.02 in ln V), and the shape and atoms relaxed, the pressure changes by +0.45 and −0.37 GPa, which is a bulk modulus of 20.4 GPa. Each 1% of volume changes a by 0.19%, b by 0.57% and c by 0.19%, and the angles too.", "The r²SCAN+rVV10 gap changes by −4 meV when squeezed and by +6 meV when stretched, so dE/d ln V is 0.24 eV and dE/dP is −11.9 meV per GPa.", "The least direct gap changes by −3 meV when squeezed and by +4 meV when stretched, so its dE/d ln V is 0.18 eV and its dE/dP is −8.9 meV per GPa.", "A slope of under 1 eV in the volume is within the method's error, so even its sign is unsure."]}, "run_times": {"this_property": ["r²SCAN+rVV10 relaxation in a fixed cell, 9 runs (26 atoms, 96 k-points): from 15 s (1 step) to 58 s (7 steps) on 16 vCPUs, summing to 4.8 min.", "r²SCAN+rVV10 single point with band energies, 3 runs (26 atoms, 24 k-points): from 8 s (bands at 42 k-points) to 9 s (bands at 32 k-points) on 16 vCPUs (AMD EPYC), summing to 26 s.", "Together these used 83 vCPU-minutes."]}}